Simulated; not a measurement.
{"formula": "LuSi", "space_group": "Cmcm", "property": "relaxed structure and ground state", "method": {"name": "r²SCANh", "program": "dft", "in_general": "The crystal is relaxed with density functional theory in a plane-wave PAW code, using r²SCANh, a hybrid of r²SCAN with a tenth of exact exchange, with spin. DFT starts from a learned potential's guess (PET-MAD or PET-OMat) where that lies near the starting structure, and from the starting structure too where the guess goes far. A few collinear magnetic orders are tried wherever a moment survives, and the relaxation keeps the starting symmetry unless such an order lowers it. All this is at 0 K, for perfectly ordered crystals, without zero-point energy, spin–orbit coupling, a Hubbard U or long-range dispersion forces. Here r²SCAN relaxes each crystal first and searches its magnetic orders. r²SCANh then relaxes it again on a coarser k-mesh, and its energy is corrected to the usual mesh by the change that r²SCAN shows between the two. That leaves an error of about 2 meV per atom in an insulator, and up to 20 in a metal. Where both functionals give a crystal no moments and a gap of over 0.15 eV, and r²SCAN shows that the coarser mesh displaces its structure, that is corrected in the same way."}, "notes": ["r²SCANh began from r²SCAN's result, and ran on a coarser k-mesh. Its energy is corrected to the usual mesh by the change that r²SCAN shows between the two, which in a metal leaves it uncertain by 5 to 20 meV per atom."], "values": {"volume_Å3_per_atom": 19.89, "density_g_per_cm3": 8.47, "formation_energy_eV_per_atom": -0.851, "band_gap_eV": 0.0, "magnetic_order": "none"}, "structure": {"cell": {"a": 4.137, "b": 10.245, "c": 3.755}, "sites": [["Lu", "4c", 0, 0.1406, 0.25], ["Si", "4c", 0, 0.4214, 0.25]], "relaxed_in": "r²SCANh", "starting_structure": "a calculated one from the Materials Project", "before_relaxation": {"space_group": "Cmcm", "cell": {"a": 4.155, "b": 10.261, "c": 3.744}, "sites": [["Lu", "4c", 0, 0.1407, 0.25], ["Si", "4c", 0, 0.4216, 0.25]]}}, "notes_on_the_results": {"notes": ["Relaxed LuSi: space group Cmcm, 4 atoms in the primitive cell, 19.89 Å³ per atom, 8.47 g/cm³", "Neighbours: Lu has 7 Si (4 at 2.86, 1 at 2.88 and 2 at 3.05 Å) and 6 Lu (2 at 3.44 and 4 at 3.58 Å). Si has 2 Si at 2.47 Å (99° apart) and 7 Lu (4 at 2.86, 1 at 2.88 and 2 at 3.05 Å).", "Formation energy: −0.851 eV per atom, from hcp Lu (space group P6_3/mmc, ferromagnetic in the lowest state that our search found in r²SCANh, unlike the real metal) and Si (space group Fd-3m).", "Magnetism: no moments. No lower state with moments came from a search in r²SCAN.", "r²SCAN had relaxed the crystal to 19.83 Å³ per atom.", "Band gap (r²SCANh): none, so it is a metal."]}, "run_times": {"this_calculation": ["r²SCAN single point, 6 runs (4 atoms): from 5 s (288 k-points) to 14 s (2,646 k-points) on 4 vCPUs (AMD EPYC), summing to 50 s.", "r²SCAN relaxation (4 atoms, 480 k-points, 6 steps): 12 s on 4 vCPUs (AMD EPYC).", "r²SCAN relaxation (4 atoms, 2,646 k-points, 5 steps): 16 s on 16 vCPUs (AMD EPYC).", "r²SCANh relaxation (4 atoms, 288 k-points, 4 steps): 3.6 min on 16 vCPUs (Intel Xeon).", "Together these used 66 vCPU-minutes."]}}